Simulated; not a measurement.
{"formula": "Li8Sb2Po", "space_group": "Immm", "property": "Bader charges", "method": {"name": "r²SCAN, with Bader's analysis of the density", "program": "our DFT code", "known_error": "In our tests on over 100 crystals, our DFT code's and VASP's mean charges of an element differed by 0.01 e in the median, and by about 0.3 e at most, in perchlorates, where our DFT code's match a calculation with all the electrons."}, "notes": ["A Bader charge is not an oxidation state: in a salt it's usually smaller, and in an alloy it also counts how the atoms share the space.", "Our own script averages the atoms' charges, and gives any maximum of the density on a bond between two like atoms of a non-metal or metalloid to those atoms.", "The values leave out spin–orbit coupling.", "The remaining notes are on the crystal's structure and ground state.", "Nearly all the compounds of Po from which the hull is built are copies of like elements' compounds, so a missing competing phase is likelier than usual.", "Without spin–orbit coupling, the gap in r²SCAN of a compound of Pb, Bi or Po can be far wider than the real one, as it is in PbTe and Bi₂Te₃.", "With spin–orbit coupling a gap in r²SCAN is usually too narrow, so it needn't be nearer the real one than the gap without."], "structure": {"cell": {"a": 4.657, "b": 6.612, "c": 14.085}, "sites": [["Li", "4g", 0, 0.2867, 0], ["Li", "4i", 0, 0, 0.1801], ["Li", "8l", 0, 0.2318, 0.3393], ["Sb", "4j", 0.5, 0, 0.3232], ["Po", "2b", 0, 0.5, 0.5]], "relaxed_in": "r²SCAN", "starting_structure": "a guess, made by putting other elements into another crystal's structure, with its cell estimated from like compounds, by learned potentials and a fit to DFT's volumes"}, "values": {"mean_charges_e": {"Li": 0.87, "Sb": -2.55, "Po": -1.83}, "mean_basin_volumes_Å3": {"Li": 4.1, "Sb": 61.5, "Po": 61.1}}, "ground_state": {"method": "r²SCAN", "program": "our DFT code", "energy_above_hull_meV_per_atom": 19, "magnetic_order": "none"}, "run_times": {"this_property": ["Our DFT code, r²SCAN single point with Bader charges (11 atoms, 200 k-points): 18 s on 4 vCPUs (Intel Xeon)."]}}